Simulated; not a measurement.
{"formula": "KBe2B2O4(BO3)", "space_group": "Pmn2_1", "property": "electric field gradients and quadrupole couplings", "method": {"name": "r²SCAN", "program": "dft", "known_error": "In our tests on 74 crystals, 83 quadrupole couplings of various elements lay typically 10% from the measured ones, and within 25% four times in five, though small ones can be far off."}, "notes": ["The gradients are for atoms at rest. Vzz is the tensor's principal value of largest size. A coupling is the size of eQVzz/h, for the isotope's tabulated quadrupole moment Q (Stone, IAEA, INDC(NDS)-0833, 2021). A site's number counts its element's sites in the structure's order.", "The remaining notes are on the crystal's structure and ground state.", "A real form can lie above another if it is made at high pressure or temperature. DFT can also misrank two forms, as r²SCAN puts rutile above anatase, and hcp Co above bcc.", "The gap in r²SCAN is typically 20 to 30% too narrow, by our tests."], "caution": "Some of these results are doubtful; see the notes after them.", "structure": {"cell": {"a": 7.633, "b": 17.46, "c": 4.373}, "sites": [["K", "2a", 0, 0.135, 0], ["K", "2a", 0, 0.6453, 0.3925], ["Be", "4b", 0.1759, 0.4628, 0.2904], ["Be", "4b", 0.189, 0.9582, 0.9834], ["B", "2a", 0, 0.4908, 0.7978], ["B", "2a", 0, 0.9794, 0.4867], ["B", "4b", 0.1601, 0.8146, 0.0487], ["B", "4b", 0.1657, 0.3069, 0.3948], ["O", "2a", 0, 0.2751, 0.4345], ["O", "2a", 0, 0.492, 0.1102], ["O", "2a", 0, 0.8296, 0.1914], ["O", "2a", 0, 0.9726, 0.8], ["O", "4b", 0.1556, 0.4921, 0.6429], ["O", "4b", 0.1575, 0.9859, 0.3358], ["O", "4b", 0.1954, 0.7378, 0.001], ["O", "4b", 0.2054, 0.3739, 0.272], ["O", "4b", 0.236, 0.1276, 0.467]], "relaxed_in": "r²SCAN", "starting_structure": "a measured one from the Crystallography Open Database"}, "values": {"sites": {"K1": {"Vzz_1e21_V_per_m2": -2.72, "asymmetry": 0.88, "isotope": "39K", "quadrupole_coupling_size_MHz": 3.97, "highest_NQR_line_MHz": 2.23}, "K2": {"Vzz_1e21_V_per_m2": 1.92, "asymmetry": 0.35, "isotope": "39K", "quadrupole_coupling_size_MHz": 2.8, "highest_NQR_line_MHz": 1.43}, "Be1": {"Vzz_1e21_V_per_m2": -0.23, "asymmetry": 0.17, "isotope": "9Be", "quadrupole_coupling_size_MHz": 0.29, "highest_NQR_line_MHz": 0.146}, "Be2": {"Vzz_1e21_V_per_m2": -0.28, "asymmetry": 0.13, "isotope": "9Be", "quadrupole_coupling_size_MHz": 0.352, "highest_NQR_line_MHz": 0.177}, "B1": {"Vzz_1e21_V_per_m2": 2.67, "asymmetry": 0.02, "Vzz_axis": "along b", "isotope": "11B", "quadrupole_coupling_size_MHz": 2.63, "highest_NQR_line_MHz": 1.31}, "B2": {"Vzz_1e21_V_per_m2": 2.71, "asymmetry": 0.0, "Vzz_axis": "at 86° to its shortest bond (to O)", "isotope": "11B", "quadrupole_coupling_size_MHz": 2.66, "highest_NQR_line_MHz": 1.33}, "B3": {"Vzz_1e21_V_per_m2": 2.63, "asymmetry": 0.41, "Vzz_axis": "at 90° to its shortest bond (to O)", "isotope": "11B", "quadrupole_coupling_size_MHz": 2.58, "highest_NQR_line_MHz": 1.33}, "B4": {"Vzz_1e21_V_per_m2": 2.59, "asymmetry": 0.43, "Vzz_axis": "at 88° to its shortest bond (to O)", "isotope": "11B", "quadrupole_coupling_size_MHz": 2.54, "highest_NQR_line_MHz": 1.31}, "O1": {"Vzz_1e21_V_per_m2": 8.93, "asymmetry": 0.72, "isotope": "17O", "quadrupole_coupling_size_MHz": 5.53, "highest_NQR_line_MHz": 1.53}, "O2": {"Vzz_1e21_V_per_m2": 5.74, "asymmetry": 0.04, "isotope": "17O", "quadrupole_coupling_size_MHz": 3.55, "highest_NQR_line_MHz": 1.07}, "O3": {"Vzz_1e21_V_per_m2": -11.4, "asymmetry": 0.66, "isotope": "17O", "quadrupole_coupling_size_MHz": 7.04, "highest_NQR_line_MHz": 1.97}, "O4": {"Vzz_1e21_V_per_m2": 5.29, "asymmetry": 0.21, "isotope": "17O", "quadrupole_coupling_size_MHz": 3.28, "highest_NQR_line_MHz": 0.975}, "O5": {"Vzz_1e21_V_per_m2": 6.08, "asymmetry": 0.9, "isotope": "17O", "quadrupole_coupling_size_MHz": 3.76, "highest_NQR_line_MHz": 1.01}, "O6": {"Vzz_1e21_V_per_m2": 6.56, "asymmetry": 0.99, "isotope": "17O", "quadrupole_coupling_size_MHz": 4.06, "highest_NQR_line_MHz": 1.08}, "O7": {"Vzz_1e21_V_per_m2": 9.34, "asymmetry": 0.68, "isotope": "17O", "quadrupole_coupling_size_MHz": 5.78, "highest_NQR_line_MHz": 1.61}, "O8": {"Vzz_1e21_V_per_m2": -7.74, "asymmetry": 0.7, "isotope": "17O", "quadrupole_coupling_size_MHz": 4.79, "highest_NQR_line_MHz": 1.33}, "O9": {"Vzz_1e21_V_per_m2": -5.91, "asymmetry": 0.75, "isotope": "17O", "quadrupole_coupling_size_MHz": 3.66, "highest_NQR_line_MHz": 1.01}}}, "ground_state": {"method": "r²SCAN", "program": "dft", "energy_above_hull_meV_per_atom": 23, "magnetic_order": "none"}, "notes_on_the_results": {"notes": ["By Löwdin's projections, B1's p orbital along the axis of Vzz holds 0.50 electrons, and the two across it 0.62 each on average; B2's p orbital along the axis of Vzz holds 0.49 electrons, and the two across it 0.62 each on average; B3's p orbital along the axis of Vzz holds 0.52 electrons, and the two across it 0.62 each on average. These counts move charge from anions to cations, so they compare only between sites with like neighbours, and to about 0.03 electron. In our tests an imbalance of under 0.2 electron followed the gradient poorly.", "Where the asymmetry is near 1, Vzz's sign and axis say little.", "The remaining notes are on the crystal's structure and ground state.", "Another structure of this formula, a measured one (COD 4102582) in space group C2/c, lies 14 meV per atom below the crystal."]}, "run_times": {"this_property": ["r²SCAN single point with electric field gradients (52 atoms, 80 k-points): 20 s on 16 vCPUs (AMD EPYC).", "r²SCAN single point (52 atoms, 80 k-points): 41 s on 16 vCPUs (AMD EPYC).", "Together these used 16 vCPU-minutes."]}}